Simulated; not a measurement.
{"formula": "Hf2IrCu", "space_group": "P2_1/m", "property": "relaxed structure and formation energy", "method": {"name": "r²SCAN", "program": "dft", "known_error": "On alloys and other crystals with few anions or none in our tests, it missed measured formation enthalpies by 0.05 eV per atom and volumes by 1.5% on average. Its competing phases and elements may have used any of our builds. Put on one zero, their energies agreed within 0.13 meV per atom in nine of ten, but about one magnetic run in fifty ended in another state."}, "notes": ["A learned potential took the relaxation's first steps, and DFT finished it. No distortion of lower symmetry was looked for, except any that an order of spins or orbitals brings, so the crystal may be unstable against one.", "The values with spin–orbit coupling rest on a further run, with no atom moved. All the others leave it out.", "The hull is built from a list of measured and predicted phases of these elements, in the same method. Most of those were relaxed by a learned potential and then loosely by DFT, which in a few left the potential's cell as it was.", "In our tests the cohesive energies of 22 transition metals missed by 0.4 eV per atom on average, and a compound carries its elements' errors in proportion.", "The states at the Fermi level are averaged over about 0.1 eV.", "A label such as Hf1 counts that element's sites, in the structure's order.", "The formation energy is relative to hcp Hf, fcc Ir and fcc Cu."], "caution": "Some of these results are doubtful; see the notes after them.", "values": {"formation_energy_eV_per_atom": -0.662, "energy_above_hull_meV_per_atom": 0, "cohesive_energy_eV_per_atom": 6.6, "band_gap_eV": 0.0, "states_at_fermi_level_per_eV_per_atom": 0.47, "unenhanced_sommerfeld_coefficient_mJ_per_K2_per_mol_of_atoms": 1.1, "density_g_per_cm3": 14.54, "volume_Å3_per_atom": 17.49, "magnetic_order": "none", "formation_energy_with_spin_orbit_eV_per_atom": -0.667, "band_gap_with_spin_orbit_eV": 0.0, "states_at_fermi_level_with_spin_orbit_per_eV_per_atom": 0.48, "dimensions_of_bonding": 3, "is_polar": false, "nearest_neighbours_Å": {"Hf–Ir": 2.7, "Hf–Cu": 2.73}, "neighbours": {"Hf1": "3 Ir (2 at 2.70 and 1 at 2.86 Å), 4 Cu (2 at 2.73, 1 at 2.75 and 1 at 2.77 Å) and 8 Hf at 3.24 to 3.61 Å", "Hf2": "4 Ir (2 at 2.73, 1 at 2.78 and 1 at 2.82 Å), 3 Cu (2 at 2.77 and 1 at 2.81 Å) and 8 Hf at 3.24 to 3.61 Å", "Ir": "7 Hf at 2.70 to 2.86 Å and 3 Cu (2 at 2.74 and 1 at 3.20 Å)", "Cu": "7 Hf at 2.73 to 2.81 Å and 3 Ir (2 at 2.74 and 1 at 3.20 Å)"}, "lowest_mixture_of_other_formulas": [{"formula": "Hf2Ir", "space_group": "Pnma", "share_of_atoms": 0.417, "formation_energy_eV_per_atom": -0.812, "structure_is_from": "OQMD"}, {"formula": "Hf3Ir2Cu", "space_group": "P2_1/m", "share_of_atoms": 0.333, "formation_energy_eV_per_atom": -0.786, "structure_is_from": "our own calculations"}, {"formula": "Hf2Cu7", "space_group": "C2/m", "share_of_atoms": 0.25, "formation_energy_eV_per_atom": -0.168, "structure_is_by_analogy": true}], "energy_above_that_mixture_meV_per_atom": -20}, "structure": {"cell": {"a": 5.206, "b": 4.235, "c": 6.561, "beta": 104.66}, "sites": [["Hf", "2e", 0.212, 0.25, 0.4371], ["Hf", "2e", 0.2242, 0.25, 0.9452], ["Ir", "2e", 0.6766, 0.25, 0.7824], ["Cu", "2e", 0.6687, 0.25, 0.2932]], "relaxed_in": "r²SCAN", "before_relaxation": {"source": "a guess, made by putting other elements into another crystal's structure, and relaxing or resizing it with learned potentials", "space_group": "P2_1/m", "cell": {"a": 5.209, "b": 4.252, "c": 6.587, "beta": 106.65}, "sites": [["Hf", "2e", 0.2124, 0.25, 0.4333], ["Hf", "2e", 0.2193, 0.25, 0.9395], ["Ir", "2e", 0.6753, 0.25, 0.7837], ["Cu", "2e", 0.6617, 0.25, 0.294]]}}, "notes_on_the_results": {"notes": ["Learned potentials relaxed some other structures of this formula and put them higher, and DFT didn't calculate them, so one may still be lower. The nearest is in space group Fm-3m, and is estimated to lie about 45 meV per atom higher.", "The relaxed crystal is itself among the listed phases, one built by analogy with a form of Hf₂IrGa.", "No lower state came from starting with parallel spins."]}, "run_times": {"relaxation_and_ground_state": ["The learned potential PET-MAD, first guess at the structure, which DFT may not use (8 atoms): 14 s on 4 vCPUs (AMD EPYC).", "r²SCAN single point, 4 runs (8 atoms): from 16 s (240 k-points, light settings) to 30 s (240 k-points, spin-polarised, light settings) on 4 vCPUs (AMD EPYC), summing to 95 s.", "r²SCAN single point (8 atoms, 640 k-points): 14 s on 16 vCPUs (AMD EPYC).", "r²SCAN relaxation (8 atoms, 294 k-points, 9 steps): 22 s on 16 vCPUs (AMD EPYC).", "r²SCAN single point with band energies (8 atoms, 336 k-points, bands at 462 k-points): 19 s on 16 vCPUs (AMD EPYC).", "r²SCAN single point with density of states (8 atoms, 150 k-points, 1,200-point k-mesh for the density of states): 14 s on 16 vCPUs (AMD EPYC).", "r²SCAN+SOC single point with density of states (8 atoms, 150 k-points, 1,200-point k-mesh for the density of states): 91 s on 16 vCPUs (Intel Xeon).", "Together these used 50 vCPU-minutes."]}}